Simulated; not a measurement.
{"formula": "NiCu2", "space_group": "C2/m", "property": "relaxed structure and formation energy", "method": {"name": "r²SCAN", "program": "dft", "known_error": "On magnetic metals in our tests, it missed measured formation enthalpies by 0.08 eV per atom and volumes by 2% on average. Its competing phases and elements may have used any of our builds. Put on one zero, their energies agreed within 0.13 meV per atom in nine of ten, but about one magnetic run in fifty ended in another state."}, "notes": ["A learned potential took the relaxation's first steps, and DFT finished it. No distortion of lower symmetry was looked for, except any that an order of spins or orbitals brings, so the crystal may be unstable against one.", "The hull is built from a list of measured and predicted phases of these elements, in the same method. Most of those were relaxed by a learned potential and then loosely by DFT, which in a few left the potential's cell as it was.", "In our tests the cohesive energies of 22 transition metals missed by 0.4 eV per atom on average, and a compound carries its elements' errors in proportion.", "The states at the Fermi level are averaged over about 0.1 eV.", "A label such as Cu1 counts that element's sites, in the structure's order.", "The formation energy is relative to ferromagnetic fcc Ni and fcc Cu."], "caution": "Some of these results are doubtful; see the notes after them.", "values": {"formation_energy_eV_per_atom": 0.043, "energy_above_hull_meV_per_atom": 43, "cohesive_energy_eV_per_atom": 4.1, "band_gap_eV": 0.0, "states_at_fermi_level_per_eV_per_atom": 0.53, "unenhanced_sommerfeld_coefficient_mJ_per_K2_per_mol_of_atoms": 1.24, "density_g_per_cm3": 9.29, "volume_Å3_per_atom": 11.07, "magnetic_order": "antiferromagnetic", "kind_of_order_is_decided_in_this_method": false, "net_moment_μB_per_formula_unit": 0.0, "dimensions_of_bonding": 3, "is_polar": false, "nearest_neighbours_Å": {"Ni–Ni": 2.43, "Cu–Cu": 2.47}, "neighbours": {"Ni": "4 Ni (2 at 2.43 and 2 at 2.49 Å) and 8 Cu at 2.49 to 2.54 Å [anticuboctahedron]", "Cu1": "9 Cu at 2.49 to 2.54 Å and 3 Ni (2 at 2.50 and 1 at 2.54 Å) [anticuboctahedron]", "Cu2": "7 Cu at 2.47 to 2.52 Å and 5 Ni (2 at 2.49, 1 at 2.51 and 2 at 2.52 Å) [anticuboctahedron]"}, "lowest_mixture_of_other_formulas": [{"formula": "Cu", "share_of_atoms": 0.667}, {"formula": "Ni", "share_of_atoms": 0.333}], "energy_above_that_mixture_meV_per_atom": 43}, "structure": {"cell": {"a": 9.31, "b": 2.491, "c": 5.947, "beta": 105.58}, "sites": [["Ni", "4i", 0.1965, 0, 0.1337], ["Cu", "4i", 0.1403, 0, 0.5291], ["Cu", "4i", 0.474, 0, 0.1933]], "relaxed_in": "r²SCAN", "before_relaxation": {"source": "a calculated one from the Alexandria database", "space_group": "C2/m", "cell": {"a": 9.43, "b": 2.521, "c": 6.03, "beta": 105.65}, "sites": [["Ni", "4i", 0.1966, 0, 0.1355], ["Cu", "4i", 0.14, 0, 0.5283], ["Cu", "4i", 0.4732, 0, 0.1923]]}}, "notes_on_the_results": {"notes": ["Another structure of this formula, one from Alexandria in space group P-3m1, lies 22 meV per atom below the crystal. That structure has a formation energy of 0.021 eV per atom and 11.0 Å³ per atom, and is listed with 3 atoms in its primitive cell. On its own mesh of k-points, that structure's gap is zero in r²SCAN.", "The magnetic order is undecided, since the lowest states are too close to rank with confidence. DFT often gives a metal weak moments that the real one lacks, so this one's may not be real."]}, "run_times": {"relaxation_and_ground_state": ["The learned potential PET-OMat, first guess at the structure, which DFT may not use (6 atoms): 12 s on 4 vCPUs (AMD EPYC).", "r²SCAN single point, 5 runs (6 atoms): from 10 s (144 k-points, spin-polarised) to 26 s (480 k-points, spin-polarised, light settings) on 4 vCPUs (AMD EPYC), summing to 85 s.", "r²SCAN single point, 12 runs (spin-polarised): from 10 s (12 atoms, 240 k-points, light settings) to 34 s (12 atoms, 800 k-points) on 16 vCPUs (AMD EPYC), summing to 3.8 min.", "r²SCAN relaxation (6 atoms, 648 k-points, spin-polarised, 5 steps): 17 s on 16 vCPUs (AMD EPYC).", "r²SCAN single point (12 atoms, 240 k-points, spin-polarised, light settings): 35 s on 16 vCPUs (AMD EPYC).", "r²SCAN single point with band energies, 2 runs (12 atoms, 800 k-points, bands at 255 k-points, spin-polarised): 48 to 53 s each on 16 vCPUs (AMD EPYC).", "Together these used 1.8 vCPU-hours."]}}